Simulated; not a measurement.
{"title": "Selective deposition: Hf(NMe₂)₄ [tetrakis(dimethylamido)hafnium] on a layer of the inhibitor aniline on bare Ta(110)", "layer": {"each_molecule_binds_by": "aniline → C₆H₆N* + ½ H₂", "molecules_in_the_full_cell": 3, "molecules_per_nm2": 2.4, "note": "The layer is taken as given here, whether or not it would form and last at a process's temperature."}, "notation": "A star marks what is bound to the surface, and an inhibitor's group is written as its formula in square brackets.", "series": [{"series": "Selective deposition: Hf(NMe₂)₄ [tetrakis(dimethylamido)hafnium] on a layer of aniline on each surface", "what_changes": "the surface"}, {"series": "Selective deposition: each precursor on a layer of aniline on bare Ta(110)", "what_changes": "the precursor"}, {"series": "Selective deposition: Hf(NMe₂)₄ [tetrakis(dimethylamido)hafnium] on a layer of each inhibitor on bare Ta(110)", "what_changes": "the inhibitor"}], "method": {"slab": "The slab was cut from the bulk crystal, with 4 atomic layers. The lowest 2 are held at the bulk's places. Learned potentials proposed the layer's packing. For this record DFT relaxed all but the 32 held atoms of the slab's 103 (Ta₆₄C₁₈H₁₈N₃), in a periodic cell of 11.41 by 11.41 Å at 109° (1.23 nm²) that is 30 Å high. Those atoms and that height are the full layer's.", "dft": "Plane-wave PAW DFT, with a cutoff of 510 eV (around which the plane waves fade out), a 3×3 mesh of k-points shifted from Γ by 0.5 and 0.5 of a step, Gaussian smearing of 0.2 eV and a dipole correction. Each gas is one molecule in a box, at the same cutoff. Structures were converged on r²SCAN+rVV10's own forces, to 0.05 eV/Å, or at worst 0.1, unless a doubt says otherwise, by our optimiser, in which a learned potential only chooses the next point. Each energy is then a single point with a search for lower electronic states, magnetic ones included. The values in optB88-vdW and rev-vdW-DF2 are such single points on r²SCAN+rVV10's structures, and not those methods' own minima or saddles.", "search": "The structures were proposed by the potential PET-MAD (PET-MAD-S 1.6, learned from r²SCAN without spin), with D3(BJ) added. For binding, the whole precursor was dropped on the layer from up to 32 starts, and the lowest were briefly annealed with the layer. A reaction's own start counts as bound too, unless the potential's way in to it has a hump that would hinder it. A lower start behind such a hump is noted, or listed as a reaction if it binds by over 1.8 eV. Each search's energies count from the lowest, in DFT, of a few forms of the layer alone, among them any lower one that it had itself made. These reactions were searched, unless a note says otherwise: the sort that is fastest on the clean face and up to two others, at the roomiest places that the layer leaves, and the likeliest of a few sorts of attack on the inhibitor. For each, the precursor was lowered into the layer from up to 32 starts, held with its bonds half made, and annealed. The lowest structures were climbed to saddles, or scanned along those bonds. Where the top was low, the precursor was also drawn back out by stages, to look for a higher point on its way in. DFT then converged the best path's top and its products, but didn't follow the path between them. A saddle has a negative curvature in DFT along the reacting bonds, and may have soft unstable motions besides. Where none was reached, the top is a structure that springs held, without the springs' energy, which can lie above or below the true saddle. Where the way in has a top too, the values are for the one whose free energy at 500 K is estimated to be higher, and each rate takes whichever is higher by its own method and temperature. A second learned potential also annealed some of the best structures, and its structure is used where DFT found that clearly lower. A lower pose or path, or another reaction altogether, may exist.", "states": "All of these are r²SCAN+rVV10's, unless a key names another method. An atom's number is its place in the cell, and a bonded neighbour is any atom within about 1.3 times the sum of the covalent radii, which at a saddle can be a mere contact. Energies count from the surface before the step, with any arriving gas far away. Atoms' moments are Hirshfeld's. The dipole is the whole cell's, and is positive where its positive end is on top. The room above a site is the mean distance to the inhibitors' nearest heavy atom from points 1.5, 3 and 4.5 Å above it, each counted up to 6 Å. Positions are those of the precursor and the atoms that hold it, with the vacuum along +z.", "rates": "Rates are by transition-state theory, from each named method's energies on r²SCAN+rVV10's structures, with a value for each temperature. The spread is the range of the methods' logarithms. rev-vdW-DF2 and optB88-vdW are close kin, so their agreement shows little. Gases are ideal, with their translation, rigid rotation, symmetry number and spin. Estimated vibrations come from a rule of ours, which turns a gas's rigid motions into soft vibrations and is fitted to calculated ones, so their prefactors are only typical ones. On 919 calculated states, most of them outside that fit, it misses the free energy's thermal part by 12% on average (about 13-fold in a rate at 280 °C), and by far more with bulky ligands, so it's shifted to match a like calculated state where there is one. For a bulky precursor that is bonded or reacting on an insulator's layer, that shift instead comes from fits of ours to how tightly its structure is held, made on about 4,000 calculated states. With each face left out in turn, they miss those states' thermal part by 5% on average (about threefold in a rate at 250 °C). They're less sure in the most crowded states, and at a top that is no saddle. On a conductor's layer the same fits are used, and are less sure, since they were made on insulators. They're corrected there by half of their mean miss on the clean face, for that precursor or else for others. Every site is taken to cover 0.2 nm², to match the calculated one, to ignore its neighbours and to trap each molecule that strikes it while it's empty. Desorption follows from that by detailed balance. “At once” marks a constant over kT/h, about 10¹³ s⁻¹, where this theory fails and no spread is given. A reaction's rate is how fast an unreacted site is converted for good, if that were its only reaction. A product can fall back until its by-product leaves, or until a further step uses it up, which is assumed to take a second. Only the time that a site spends unreacted is counted, so a rate can exceed that step's. An H atom that splits off an arriving molecule on a metal is assumed not to return. The rate includes the wait for a molecule, so it can't exceed the collisions, and methods that all reach that limit may still differ on the barrier. Tunnelling, other conformers and a weakly bound molecule's free gliding are left out, so the spread isn't the whole error. These are single steps on an ideal face, and not rates of growth."}, "known_errors": ["This method's transition states missed our check against measurements: r²SCAN+rVV10 put 18 of 19, mostly of small molecules on silicon and metals, lower against the gas than experiments do, and was off by 0.38 eV on average (76% of their mean size, or 3.7 decades in a rate at 250 °C), and rev-vdW-DF2 by 0.30 eV (59%). A second check judged r²SCAN+rVV10's mean errors by pass marks that we fixed beforehand. Its measurements are mostly of small molecules, and its desorptions mostly of weakly bound ones, near 200 K. The 55 free-energy barriers to desorption from metals were 22% off, mostly too high, which passes, but is no better than guessing one value for all (rev-vdW-DF2 was 30% off, mostly too low, and misses). Without Au and Ag r²SCAN+rVV10's error is 32%, which would miss. The 31 on bare oxides and graphite were 18% off, which passes (rev-vdW-DF2 was 29% off, and misses). The 20 prefactors of desorption were 1.5 decades off, mostly too high, which only just passes, but is no better than guessing one value for all. The 16 free-energy barriers to a first reaction on metals were 26% off, mostly too low, which misses (rev-vdW-DF2 was 26% off, mostly too low, and misses). The 14 free-energy barriers to a layer's decomposition on metals were 51% off, mostly too high, which misses, and is no better than guessing one value for all (rev-vdW-DF2 was 50% off, and misses). The worst was four times too high, in a perfect layer that left its fragments no free site, and 3 more layers gave no value. The 10 chances that a precursor reacts at a collision were 4.2 decades off, too high in 8, which misses, and is no better than guessing one value for all (rev-vdW-DF2 was 4.0 decades off, too high in 8, and misses). About half of those references are our estimates from the dose that saturates a face, whereas the calculation is for its best site. The 12 chances that H₂ or CH₄ reacts at a collision with a metal were 1.6 decades off, too high in 12, which passes (rev-vdW-DF2 was 1.0 decades off, too high in 10, and passes). The 43 full layers' densities were 27% off, which misses. On metals the outcome was right for 42 of 43 molecules that react on heating, and 18 of 27 that leave whole, which misses. Another 5 of its slowest cases hadn't ended. No rate was checked for a precursor of Mo, Ru or Hf, on a native oxide, or for any precursor on a layer.", "The layer is one packing in a small periodic cell, on an ideal slab, and a missing molecule repeats in every cell. A real layer has a range of gaps, and boundaries and dirt, and can spread aside to make room. A co-reactant can also change it, as by hydrolysing a silane's remaining ligands. So these numbers don't say whether a real film grows. No barrier in a layer has been checked against a measurement.", "Forty cases on layers were searched again, from another seed and with twice the effort. In r²SCAN+rVV10, 76 bound states moved by 0.06 eV on average (5% of the binding), and three were lower by 0.2 to 0.9 eV. 126 reactions' tops moved by 0.15 eV (13% of their mean distance from the gas's level): 12 were lower by 0.2 to 1.3 eV, and 14 higher by 0.2 to 1.0. So the fastest rate at 250 °C moved over a hundredfold on 17 of 75 faces. Both searches share their potentials and their rules for sites, and can miss the same path.", "Outside the rates, energies are electronic ones, extrapolated to no smearing, with no zero-point, thermal or entropy terms and no spin–orbit coupling. They hold for this slab and coverage, and the slab's size wasn't varied for this case.", "These are calculated steps on ideal slabs, and no forecast of whether or where a film grows, even where the methods agree. A rule that we built on such steps called 22 of 50 published cases of selective deposition rightly (44%), where always saying “no selectivity” gets 25."], "on_the_full_layer": {"the_layer_alone": {"room_above_the_roomiest_site_Å": 2.4, "work_function_eV": 3.0, "dipole_e_Å": 1.35}, "binding": {"value": {"quantity": "adsorption energy of the whole precursor, which is negative where it binds", "eV": {"r²SCAN+rVV10": -0.95, "optB88-vdW": -1.09, "rev-vdW-DF2": -0.8}, "agreement": "The slab's 3 methods with dispersion agree on the sign, and span 0.29 eV, or 31% of r²SCAN+rVV10's value."}, "held_by": "no bond or hydrogen bond, going by distances", "shortest_distances_Å": {"its H to an inhibitor's H": 2.18}, "height_of_its_Hf_above_the_undisturbed_layer's_highest_heavy_atom_Å": 3.6, "bader_charge_of_the_bound_molecule_e": -0.02}, "reactions": [{"sort": "scission of one of its C–H bonds", "equation": "Hf(NMe₂)₄ → C₈H₂₃HfN₄* + H*, by C–H scission", "outcome": "DFT converged a saddle. On the way in between the inhibitors, the potential found no hump that lay above both its own top of the reaction and a level 1.1 eV under the gas.", "doubts": ["Some of these results are doubtful; see the notes after them."], "values": [{"quantity": "energy of the saddle, from the layer and the gas apart", "eV": {"r²SCAN+rVV10": 0.56, "optB88-vdW": 0.46, "rev-vdW-DF2": 0.73}, "agreement": "The slab's 3 methods with dispersion agree on the sign, and span 0.27 eV, or 48% of r²SCAN+rVV10's value."}, {"quantity": "barrier, from the bound precursor to the saddle", "eV": {"r²SCAN+rVV10": 1.51, "optB88-vdW": 1.55, "rev-vdW-DF2": 1.52}, "agreement": "The slab's 3 methods with dispersion span 0.04 eV, or 3% of r²SCAN+rVV10's value."}, {"quantity": "that top less the same reaction's on the clean face, each from its own reactants apart, in its own cell and at its own best site, which needn't be the same one", "eV": {"r²SCAN+rVV10": 3.69, "optB88-vdW": 2.9, "rev-vdW-DF2": 3.17}, "agreement": "The slab's 3 methods with dispersion agree on the sign, and span 0.79 eV, or 21% of r²SCAN+rVV10's value."}, {"quantity": "reaction energy with all the products on the surface, from the layer and the gas apart", "eV": {"r²SCAN+rVV10": -0.43, "optB88-vdW": -0.4, "rev-vdW-DF2": -0.11}, "agreement": "The slab's 3 methods with dispersion agree on the sign, and span 0.32 eV, or 74% of r²SCAN+rVV10's value."}], "states": [{"state": "the reaction's top", "energy_eV": 0.56, "lengths_Å": {"C132–H135": 1.75, "H135–Ta64": 2.19, "C132–Ta64": 3.72}, "height_of_its_Hf_above_the_undisturbed_layer's_highest_heavy_atom_Å": 2.5, "bonded_neighbours_Å": {"Ta64": "H135 2.19, C95 2.39, 10 Ta at 2.83 to 3.37", "C132": "H137 1.09, H136 1.09, N133 1.34", "H135": "Ta61 2.15, Ta64 2.19"}, "bader_charges_e": {"Ta64": 0.31, "C132": 0.5, "H135": -0.37}, "work_function_eV": 2.68, "dipole_e_Å": 1.57}, {"state": "the products on the surface", "energy_eV": -0.43, "lengths_Å": {"C132–H135": 3.71, "H135–Ta64": 1.98, "C132–Ta64": 4.43}, "height_of_its_Hf_above_the_undisturbed_layer's_highest_heavy_atom_Å": 3.2, "bonded_neighbours_Å": {"Ta64": "H135 1.98, H101 2.23, C95 2.44, 10 Ta at 2.81 to 3.29", "C132": "H136 1.09, H137 1.09, N133 1.37, Hf104 2.55", "H135": "Ta64 1.98, Ta61 2.00, Ta60 2.05"}, "bader_charges_e": {"Ta64": 0.28, "C132": 0.24, "H135": -0.6}, "moments_muB": {"cell": 0.93, "Ta64": 0.0, "C132": 0.38, "H135": 0.0}, "work_function_eV": 2.83, "dipole_e_Å": 1.46}], "notes_on_the_results": {"doubts": ["Its saddle wasn't followed down to the reactants and the products.", "Its product has a HfC₈H₂₃N₄ with no bond to the face or the layer. Whether that would stay wasn't calculated."]}}, {"sort": "scission of its Hf–NMe₂ bond", "equation": "Hf(NMe₂)₄ → Hf(NMe₂)₃* + NMe₂*", "outcome": "DFT converged a saddle, which in the learned potential leads from the whole precursor to the products. On the way in between the inhibitors, the potential found no hump that lay above both its own top of the reaction and a level 1.1 eV under the gas.", "values": [{"quantity": "energy of the saddle, from the layer and the gas apart", "eV": {"r²SCAN+rVV10": 0.59, "optB88-vdW": 0.7, "rev-vdW-DF2": 0.96}, "agreement": "The slab's 3 methods with dispersion agree on the sign, and span 0.37 eV, or 63% of r²SCAN+rVV10's value."}, {"quantity": "barrier, from the bound precursor to the saddle", "eV": {"r²SCAN+rVV10": 1.54, "optB88-vdW": 1.79, "rev-vdW-DF2": 1.76}, "agreement": "The slab's 3 methods with dispersion span 0.25 eV, or 16% of r²SCAN+rVV10's value."}, {"quantity": "that top less the same reaction's on the clean face, each from its own reactants apart, in its own cell and at its own best site, which needn't be the same one", "eV": {"r²SCAN+rVV10": 3.63, "optB88-vdW": 3.05, "rev-vdW-DF2": 3.29}, "agreement": "The slab's 3 methods with dispersion agree on the sign, and span 0.58 eV, or 16% of r²SCAN+rVV10's value."}, {"quantity": "reaction energy with all the products on the surface, from the layer and the gas apart", "eV": {"r²SCAN+rVV10": -0.01, "optB88-vdW": 0.09, "rev-vdW-DF2": 0.35}, "agreement": "The slab's 3 methods with dispersion lie on both sides of zero, and span 0.36 eV."}], "states": [{"state": "the reaction's top", "energy_eV": 0.59, "lengths_Å": {"Hf104–N106": 3.03, "N106–Ta57": 2.57}, "height_of_its_Hf_above_the_undisturbed_layer's_highest_heavy_atom_Å": 2.1, "bonded_neighbours_Å": {"Ta57": "N78 2.25, N106 2.57, 9 Ta at 2.78 to 3.63", "Hf104": "N115 2.04, N124 2.04, N133 2.06, C68 2.29, H112 2.33", "N106": "C107 1.44, C105 1.45, Ta57 2.57"}, "bader_charges_e": {"Ta57": 0.61, "Hf104": 2.35, "N106": -1.15}, "work_function_eV": 3.03, "dipole_e_Å": 1.33}, {"state": "the products on the surface", "energy_eV": -0.01, "lengths_Å": {"Hf104–N106": 4.78, "N106–Ta57": 2.15}, "height_of_its_Hf_above_the_undisturbed_layer's_highest_heavy_atom_Å": 1.8, "bonded_neighbours_Å": {"Ta57": "N106 2.15, N78 2.31, 9 Ta at 2.76 to 3.64", "Hf104": "N115 2.03, N133 2.05, N124 2.06, C68 2.43, C71 2.54, C67 2.59, C66 2.68", "N106": "C107 1.44, C105 1.45, Ta57 2.15"}, "bader_charges_e": {"Ta57": 0.77, "Hf104": 2.38, "N106": -1.18}, "work_function_eV": 2.95, "dipole_e_Å": 1.39}]}, {"sort": "an attack at the inhibitor's own N–H", "equation": "[C₆H₅N]H* + Hf(NMe₂)₄ → [C₆H₅N]Hf(NMe₂)₃* + HNMe₂"}], "rates": {"celsius": [150, 250, 350], "gas_pressure_Pa": 10, "log10_collisions_with_a_site_per_second": [4.1, 4.1, 4.0], "the_whole_molecule": {"vibrations": "estimated", "entropy_of_adsorption_J_per_mol_K_at_250_C_and_1_bar": -215, "desorption": {"log10_prefactor_per_second_at_250_C": 19.1, "arrhenius_activation_energy_eV_at_250_C": {"r²SCAN+rVV10": 0.84, "rev-vdW-DF2": 0.69, "optB88-vdW": 0.97}, "log10_rate_constant_per_second": {"r²SCAN+rVV10": [9.1, 11.0, 12.3], "rev-vdW-DF2": [10.9, 12.5, "at once"], "optB88-vdW": [7.5, 9.7, 11.2], "spread": [3.4, 2.8, null]}}, "log10_share_of_sites_taken_if_it_did_not_react": {"r²SCAN+rVV10": [-4.9, -6.9, -8.2], "rev-vdW-DF2": [-6.8, -8.4, -9.5], "optB88-vdW": [-3.3, -5.6, -7.2], "spread": [3.5, 2.8, 2.3]}}, "reactions": [{"equation": "Hf(NMe₂)₄ → C₈H₂₃HfN₄* + H*, by C–H scission", "note": "By r²SCAN+rVV10 at 250 °C its H could return within a second, so its rate holds only if that H is carried off.", "vibrations": "estimated", "over_its_transition_state_from_the_bound_molecule": {"log10_prefactor_per_second_at_250_C": 10.5, "log10_rate_constant_per_second": {"r²SCAN+rVV10": [-5.2, -2.2, -0.2], "rev-vdW-DF2": [-5.4, -2.4, -0.3], "optB88-vdW": [-5.7, -2.6, -0.5], "spread": [0.5, 0.4, 0.3]}}, "log10_rate_per_site_per_second_if_it_were_the_only_reaction": {"r²SCAN+rVV10": [-10.2, -9.2, -8.4], "rev-vdW-DF2": [-12.2, -10.8, -9.8], "optB88-vdW": [-9.0, -8.2, -7.7], "spread": [3.2, 2.6, 2.1]}}, {"equation": "Hf(NMe₂)₄ → Hf(NMe₂)₃* + NMe₂*", "note": "By r²SCAN+rVV10 at 150 °C its product mostly falls back, so its rate rests on the assumed further step, and would be higher if that is quicker.", "vibrations": "estimated", "over_its_transition_state_from_the_bound_molecule": {"log10_prefactor_per_second_at_250_C": 9.3, "log10_rate_constant_per_second": {"r²SCAN+rVV10": [-8.0, -4.7, -2.4], "rev-vdW-DF2": [-10.5, -6.7, -4.1], "optB88-vdW": [-10.9, -7.0, -4.4], "spread": [2.9, 2.3, 2.0]}}, "log10_rate_per_site_per_second_if_it_were_the_only_reaction": {"r²SCAN+rVV10": [-17.4, -17.6, -17.7], "rev-vdW-DF2": [-21.7, -21.1, -20.6], "optB88-vdW": [-18.7, -18.6, -18.5], "spread": [4.3, 3.5, 2.9]}}, {"equation": "[C₆H₅N]H* + Hf(NMe₂)₄ → [C₆H₅N]Hf(NMe₂)₃* + HNMe₂, where the inhibitor's group is in square brackets", "vibrations": "estimated", "over_its_transition_state_from_the_bound_molecule": {"log10_prefactor_per_second_at_250_C": 9.3, "arrhenius_activation_energy_eV_at_250_C": {"r²SCAN+rVV10": 1.07, "rev-vdW-DF2": 1.15, "optB88-vdW": 1.11}, "log10_rate_constant_per_second": {"r²SCAN+rVV10": [-3.4, -1.0, 0.7], "rev-vdW-DF2": [-4.4, -1.8, 0.0], "optB88-vdW": [-3.9, -1.4, 0.3], "spread": [1.0, 0.8, 0.7]}}, "log10_reverse_rate_constant_per_second": {"r²SCAN+rVV10": [2.5, 4.6, 6.1], "rev-vdW-DF2": [3.4, 5.4, 6.7], "optB88-vdW": [2.5, 4.7, 6.2], "spread": [0.9, 0.8, 0.6]}, "desorption_of_its_by_product": "at once", "log10_chance_that_a_colliding_molecule_reacts_before_it_leaves": {"r²SCAN+rVV10": [-12.5, -12.0, -11.6], "rev-vdW-DF2": [-15.3, -14.3, -13.5], "optB88-vdW": [-11.4, -11.1, -10.9], "spread": [3.9, 3.2, 2.6]}, "log10_rate_per_site_per_second_if_it_were_the_only_reaction": {"r²SCAN+rVV10": [-8.3, -7.9, -7.5], "rev-vdW-DF2": [-11.1, -10.2, -9.5], "optB88-vdW": [-7.3, -7.0, -6.8], "spread": [3.8, 3.2, 2.7]}}]}}, "on_the_layer_with_one_molecule_missing": {"the_layer_alone": {"room_above_the_roomiest_site_Å": 3.7, "work_function_eV": 3.43, "dipole_e_Å": 1.07}, "binding": {"value": {"quantity": "adsorption energy of the whole precursor, which is negative where it binds", "eV": {"r²SCAN+rVV10": -0.89, "optB88-vdW": -0.69, "rev-vdW-DF2": -0.45}, "agreement": "The slab's 3 methods with dispersion agree on the sign, and span 0.44 eV, or 49% of r²SCAN+rVV10's value."}, "held_by": "bonding of its N to the face's Ta, bonding of its Hf to the face's Ta and hydrogen bonding of its N to an inhibitor's H", "shortest_distances_Å": {"its Hf to the face's Ta": 3.52, "its N to the face's Ta": 2.26}, "height_of_its_Hf_above_the_undisturbed_layer's_highest_heavy_atom_Å": 0.9, "bader_charge_of_the_bound_molecule_e": -0.26}, "reactions": [{"sort": "scission of one of its C–H bonds", "equation": "Hf(NMe₂)₄ → C₈H₂₃HfN₄* + H*, by C–H scission", "outcome": "DFT converged a saddle, which in the learned potential leads from the whole precursor to the products. On the way in between the inhibitors, the potential found no hump that lay above both its own top of the reaction and a level 1.1 eV under the gas.", "values": [{"quantity": "energy of the saddle, from the layer and the gas apart", "eV": {"r²SCAN+rVV10": -0.53, "optB88-vdW": -0.05, "rev-vdW-DF2": 0.04}, "agreement": "The slab's 3 methods with dispersion disagree on the sign, and span 0.57 eV, or 108% of r²SCAN+rVV10's value."}, {"quantity": "barrier, from the bound precursor to the saddle", "eV": {"r²SCAN+rVV10": 0.35, "optB88-vdW": 0.64, "rev-vdW-DF2": 0.48}, "agreement": "The slab's 3 methods with dispersion span 0.29 eV, or 83% of r²SCAN+rVV10's value."}, {"quantity": "that top less the same reaction's on the clean face, each from its own reactants apart, in its own cell and at its own best site, which needn't be the same one", "eV": {"r²SCAN+rVV10": 2.6, "optB88-vdW": 2.38, "rev-vdW-DF2": 2.49}, "agreement": "The slab's 3 methods with dispersion agree on the sign, and span 0.22 eV, or 8% of r²SCAN+rVV10's value."}, {"quantity": "reaction energy with all the products on the surface, from the layer and the gas apart", "eV": {"r²SCAN+rVV10": -2.57, "optB88-vdW": -1.87, "rev-vdW-DF2": -1.8}, "agreement": "The slab's 3 methods with dispersion agree on the sign, and span 0.77 eV, or 30% of r²SCAN+rVV10's value."}], "states": [{"state": "the reaction's top", "energy_eV": -0.53, "lengths_Å": {"C119–H122": 1.31, "H122–Ta60": 1.99, "C119–Ta60": 2.86}, "height_of_its_Hf_above_the_undisturbed_layer's_highest_heavy_atom_Å": 0.5, "bonded_neighbours_Å": {"Ta60": "H122 1.99, C83 2.64, 10 Ta at 2.77 to 3.42", "C119": "H123 1.10, H124 1.12, H122 1.31, N120 1.45, Ta57 2.64", "H122": "C119 1.31, Ta60 1.99, Ta57 2.10"}, "bader_charges_e": {"Ta60": 0.18, "C119": 0.16, "H122": -0.2}, "work_function_eV": 2.93, "dipole_e_Å": 1.4}, {"state": "the products on the surface", "energy_eV": -2.57, "lengths_Å": {"C119–H122": 2.91, "H122–Ta60": 2.02, "C119–Ta60": 2.4}, "height_of_its_Hf_above_the_undisturbed_layer's_highest_heavy_atom_Å": 0.5, "bonded_neighbours_Å": {"Ta60": "H122 2.02, H123 2.26, C119 2.40, C83 2.79, 10 Ta at 2.77 to 3.37", "C119": "H123 1.11, H124 1.14, N120 1.47, Ta60 2.40, Ta56 2.40, Ta57 2.41", "H122": "Ta64 1.99, Ta61 2.01, Ta60 2.02"}, "bader_charges_e": {"Ta60": 0.45, "C119": -0.22, "H122": -0.61}, "work_function_eV": 2.94, "dipole_e_Å": 1.39}], "positions_Å": {"the reaction's top": "Ta52 -6.56 2.80 13.32; Ta53 -4.77 5.38 12.83; Ta56 -3.79 2.84 13.11; Ta57 -1.91 5.42 12.91; Ta60 -0.88 2.79 12.95; Hf91 -4.94 4.25 15.83; C92 -7.93 3.63 16.26; N93 -6.76 3.03 15.58; C94 -6.47 1.67 16.05; H95 -8.59 4.11 15.54; H96 -7.64 4.36 17.03; H97 -8.52 2.86 16.77; H98 -6.59 0.96 15.22; H99 -5.45 1.58 16.45; H100 -7.15 1.36 16.85; C101 -3.79 3.91 18.59; N102 -5.00 3.60 17.84; C103 -5.89 2.92 18.75; H104 -3.02 4.35 17.95; H105 -3.35 3.00 19.04; H106 -3.98 4.61 19.42; H107 -5.99 3.47 19.70; H108 -6.89 2.80 18.35; H109 -5.52 1.91 19.02; C110 -5.75 6.70 17.27; N111 -4.57 6.20 16.57; C112 -3.39 6.79 17.20; H113 -6.67 6.33 16.81; H114 -5.75 6.40 18.33; H115 -5.80 7.80 17.23; H116 -2.47 6.46 16.70; H117 -3.31 6.53 18.26; H118 -3.42 7.89 17.14; C119 -1.96 4.15 15.22; N120 -3.08 3.26 15.42; C121 -2.74 2.11 16.28; H122 -0.98 4.19 14.35; H123 -1.26 4.11 16.07; H124 -2.30 5.21 15.14; H125 -3.60 1.82 16.87; H126 -1.95 2.37 16.99; H127 -2.41 1.27 15.69"}}], "not_searched": ["No further reaction was searched, since in the learned potential the precursor reacts freely with the face itself."], "rates": {"celsius": [150, 250, 350], "gas_pressure_Pa": 10, "log10_collisions_with_a_site_per_second": [4.1, 4.1, 4.0], "the_whole_molecule": {"vibrations": "estimated", "entropy_of_adsorption_J_per_mol_K_at_250_C_and_1_bar": -313, "desorption": {"log10_rate_constant_per_second": {"r²SCAN+rVV10": ["at once", "at once", "at once"], "rev-vdW-DF2": ["at once", "at once", "at once"], "optB88-vdW": ["at once", "at once", "at once"]}}, "log10_share_of_sites_taken_if_it_did_not_react": {"r²SCAN+rVV10": [-9.7, -11.7, -13.1], "rev-vdW-DF2": [-14.9, -16.0, -16.7], "optB88-vdW": [-12.0, -13.6, -14.7], "spread": [5.2, 4.3, 3.6]}}, "reactions": [{"equation": "Hf(NMe₂)₄ → C₈H₂₃HfN₄* + H*, by C–H scission", "vibrations": "estimated", "over_its_transition_state_from_the_bound_molecule": {"log10_prefactor_per_second_at_250_C": 11.6, "arrhenius_activation_energy_eV_at_250_C": {"r²SCAN+rVV10": 0.32, "rev-vdW-DF2": 0.45, "optB88-vdW": 0.61}, "log10_rate_constant_per_second": {"r²SCAN+rVV10": [7.7, 8.5, 9.0], "rev-vdW-DF2": [6.2, 7.2, 7.9], "optB88-vdW": [4.3, 5.7, 6.6], "spread": [3.4, 2.8, 2.4]}}, "log10_reverse_rate_constant_per_second": {"r²SCAN+rVV10": [-11.6, -6.9, -3.7], "rev-vdW-DF2": [-9.2, -4.9, -2.0], "optB88-vdW": [-8.9, -4.7, -1.9], "spread": [2.7, 2.2, 1.8]}, "log10_chance_that_a_colliding_molecule_reacts_before_it_leaves": {"r²SCAN+rVV10": [-6.1, -7.4, -8.2], "rev-vdW-DF2": [-12.9, -12.9, -12.8], "optB88-vdW": [-11.8, -12.0, -12.1], "spread": [6.8, 5.5, 4.6]}, "log10_rate_per_site_per_second": {"r²SCAN+rVV10": [-1.9, -3.3, -4.1], "rev-vdW-DF2": [-8.7, -8.8, -8.7], "optB88-vdW": [-7.7, -7.9, -8.0], "spread": [6.8, 5.5, 4.6]}}]}}, "run_times": ["annealing of the layer with the learned potential PET-MAD and D3(BJ), 2 runs (90 to 103 atoms): 131 to 176 s each on 16 vCPUs (Intel Xeon).", "search for the precursor's poses on the layer with the learned potential PET-MAD and D3(BJ), 2 runs (127 to 140 atoms): 741 to 846 s each on 16 vCPUs (AMD EPYC).", "search for the precursor's reaction in the layer with the learned potential PET-MAD and D3(BJ), 4 runs (127 to 140 atoms): 1,889 to 3,404 s each on 16 vCPUs (AMD EPYC).", "r²SCAN+rVV10 relaxation of a molecule in the DFT code, with the learned potential PET-MAD choosing the steps (37 atoms): 169 s on 16 vCPUs (AMD EPYC).", "r²SCAN+rVV10 single point of a molecule in the DFT code, with a search for lower electronic states (37 atoms): 47 s on 16 vCPUs (AMD EPYC).", "r²SCAN+rVV10 relaxation, with the learned potential PET-MAD choosing the steps, 18 runs (90 to 140 atoms): 137 to 2,340 s each on 16 vCPUs (AMD EPYC, Intel Xeon).", "anneals by molecular dynamics, and relaxations with a learned potential, and not DFT, 9 runs (127 to 140 atoms): 43 to 112 s each on one shared H100.", "a run of the DFT code that needed more memory, 22 runs (130 to 140 atoms): 378 to 1,952 s each on 16 vCPUs (AMD EPYC, Intel Xeon).", "r²SCAN+rVV10 single point, with a search for lower electronic states, 9 runs (130 to 140 atoms): 707 to 2,475 s each on 32 vCPUs (AMD EPYC, Intel Xeon).", "r²SCAN+rVV10 single point, with a search for lower electronic states, 5 runs (90 to 127 atoms): 2,058 to 3,152 s each on 16 vCPUs (AMD EPYC, Intel Xeon).", "r²SCAN+rVV10 search for a saddle in the DFT code, with the learned potential PET-MAD choosing the steps, 7 runs (127 to 140 atoms): 632 to 2,057 s each on 16 vCPUs (AMD EPYC, Intel Xeon).", "r²SCAN+rVV10 relaxation, with the learned potential PET-MAD choosing the steps (140 atoms): 1,366 s on 32 vCPUs (AMD EPYC).", "r²SCAN+rVV10 relaxation of a molecule in the DFT code, with the learned potential PET-MAD choosing the steps (10 atoms): 28 s on 8 vCPUs (AMD EPYC).", "r²SCAN+rVV10 single point of a molecule in the DFT code, with a search for lower electronic states (10 atoms): 24 s on 8 vCPUs (AMD EPYC).", "rev-vdW-DF2 single point, with a search for lower electronic states, 5 runs (90 to 127 atoms): 1,030 to 2,112 s each on 16 vCPUs (AMD EPYC, Intel Xeon).", "optB88-vdW single point, with a search for lower electronic states, 5 runs (90 to 127 atoms): 1,148 to 2,975 s each on 16 vCPUs (AMD EPYC, Intel Xeon).", "rev-vdW-DF2 single point of a molecule in the DFT code, with a search for lower electronic states (37 atoms): 23 s on 16 vCPUs (AMD EPYC).", "optB88-vdW single point of a molecule in the DFT code, with a search for lower electronic states (37 atoms): 24 s on 16 vCPUs (AMD EPYC).", "rev-vdW-DF2 single point, with a search for lower electronic states, 8 runs (130 to 140 atoms): 444 to 1,128 s each on 32 vCPUs (AMD EPYC, Intel Xeon).", "optB88-vdW single point, with a search for lower electronic states, 8 runs (130 to 140 atoms): 429 to 859 s each on 32 vCPUs (AMD EPYC, Intel Xeon).", "rev-vdW-DF2 single point of a molecule in the DFT code, with a search for lower electronic states (10 atoms): 25 s on 8 vCPUs (Intel Xeon).", "optB88-vdW single point of a molecule in the DFT code, with a search for lower electronic states (10 atoms): 25 s on 8 vCPUs (Intel Xeon)."]}